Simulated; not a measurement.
{"step": "Al(C2H5)2(hfac)* → Al(C2H5)2* + hfac*", "abbreviations": {"hfac": "hexafluoroacetylacetonate, C5HO2F6"}, "face": "θ-CuAl₂(001)", "about": "Part of a network of reactions for the thermal atomic layer deposition of CuAl2 on itself. The slab was cut from the crystal at rev-vdW-DF2's lattice (a = 6.044, c = 4.870 Å), and is 7.1 Å thick, with its lowest 55% of atoms held and Al outermost. In rev-vdW-DF2 it had the lowest surface energy of 29 endings of 9 low-index faces that aren't polar, each in its smallest cell, at chemical potentials midway between those of the film's equilibria with its two neighbouring solids. In rev-vdW-DF2's tests of this slab with Cl, CO and an adatom, a finer k-mesh than the energies' moved an energy of adsorption by up to 0.07 eV (5.8%), a wider cell (where the site was the same) by 0.02 eV (1.8%), and more held layers by 0.10 eV (8.0%), where the percentages are of those energies' mean size. The film is taken to be this form of the crystal, though it may grow in another, or be amorphous.", "method": "Plane-wave PAW DFT in our DFT code. rev-vdW-DF2 made the structures and vibrations, from starts that learned potentials proposed, and r²SCAN+rVV10, optB88-vdW and RPBE are single points on those structures. optB88-vdW is close kin to rev-vdW-DF2, so their agreement shows little, and RPBE has no dispersion, so it binds large fragments too weakly. A star marks what is adsorbed. Each fragment is alone in its cell on a clean face, where a film that grows is crowded and rough. Energies are electronic, with no zero-point energy unless they say so. The slab is Al80Cu30, with its lowest 60 atoms held, in a cell of 1.83 nm² by 27.5 Å, with a dipole correction. Its k-mesh is 2×2 shifted for structures and 3×3 for energies, which are extrapolated from a Gaussian smearing of 0.2 eV. Each energy had a search for lower electronic states. rev-vdW-DF2's also tested for a magnet, and the other methods have spin only where it found one. Wavenumbers are with the slab held still, so by the reduced mass the stretch of a bond to one of its atoms is too low, by up to about half where that atom is much the lighter. Reactants and products are each at their lowest found, and apart, from runs that aren't among those timed here. Free molecules and solids were relaxed in rev-vdW-DF2 too, in cells and meshes of their own, and each method has one cutoff for them and the slab. Atoms count as bonded within 1.22 times the sum of their covalent radii plus 0.1 Å, and hollows of different stacking aren't told apart.", "search": "The learned potential PET-MAD began 32 scans, and refined the lowest. Another learned potential climbed from 32 copies of the lowest tops. DFT tried 2 of the lowest paths, and a lower one may exist. Moves between sites and conformers are taken to be faster than the step. One calculator jumped between all these structures, which is the likely cause of any warning on its trajectory's energy.", "known_errors": ["Against 15 barriers of small molecules on Ru, Rh, Ir and NiAl, derived from measurements (three are those of functionals that match molecular beams, one of them RPBE), the mean absolute error was 0.41 eV (46% of the mean size) in rev-vdW-DF2, 0.50 (55%) in r²SCAN+rVV10, 0.35 (39%) in optB88-vdW and 0.16 (18%) in RPBE. On average rev-vdW-DF2 put the 7 from the gas 0.56 eV (77%) too low, the 5 splittings on the surface 0.29 eV (31%) too low and the 3 recombinations 0.28 eV (22%) too high. In rev-vdW-DF2, 29 differences between them of over 0.2 eV (0.87 on average) were 58% off, and 86% had the right sign. So rev-vdW-DF2 missed our pass mark (0.2 eV and 25%, with differences under 50% off and 85% right in sign). RPBE met it. Trends between faces are barely tested. No measured case had a halogen, a precursor or a large ligand, or was on Mo or a silicide.", "In all 26 whole reactions that were checked against tabulated enthalpies (of metal halides, carbonyls and RuO₄), all four methods put the way from the gaseous precursor to the film too far uphill, by a mean 1.6 to 1.9 eV a molecule (47% to 57% of the mean size). Their spread doesn't show this error, and how it's shared among the steps is unknown.", "A random 162 steps were searched again on PET-MAD alone, about three times as hard and from another seed. In rev-vdW-DF2 its top was over 0.1 eV lower (about 14% of a typical barrier) in 24, and that much higher in 11. Only 10 of the lower ones were converged saddles that lead to the products, and those were at most 0.5 eV lower.", "As a test of the program alone, VASP made r²SCAN+rVV10 single points on the same structures for 1099 steps of smaller fragments without spin. Its barriers differed from our DFT code's by a mean 0.004 eV (0.6% of their mean size), and by at most 0.03."], "outcome": "The top is a saddle that was converged on DFT's forces, with a negative curvature along its mode. DFT relaxations from its two sides gave the structures before and after it. Those could stop at 0.05 eV/Å, so either may be a shelf and no true minimum. It's the highest point of a path of several stages, not all of which DFT followed.", "top_above_the_reactants_eV": {"r²SCAN+rVV10": 1.24, "optB88-vdW": 1.25, "RPBE": 1.06}, "top_above_the_free_molecule_eV": {"r²SCAN+rVV10": -1.42, "optB88-vdW": -1.57, "RPBE": 0.52, "signs": "differ, but only by RPBE's"}, "reaction_energy_eV": {"rev-vdW-DF2": 0.25, "r²SCAN+rVV10": 0.24, "optB88-vdW": 0.31, "RPBE": 0.25, "range": "0.07 eV, 27% of their mean size (0.07 eV without RPBE)", "signs": "agree"}, "rates": {"about": "By transition-state theory, at kT/h over the highest in free energy of the top and the two sides, with no tunnelling, diffusion or count of equivalent paths. Where two fragments meet, a constant is per site, and is to be multiplied by both coverages. The adsorbate's atoms vibrate harmonically on a rigid slab, with imaginary modes and those under 50 cm⁻¹ raised to that, which understates the entropy of what is loosely bound.", "°C": [200, 300, 400], "forward": {"rev-vdW-DF2_zero_point_change_to_the_top_eV": -0.05, "rev-vdW-DF2_prefactor_over_the_top_at_300_°C_per_s": "4.9e+13", "log10_rate_constant_per_s": {"rev-vdW-DF2": [1.7, 3.8, 5.4], "r²SCAN+rVV10": [0.9, 3.2, 4.8], "optB88-vdW": [0.9, 3.2, 4.8], "RPBE": [2.9, 4.8, 6.2], "range": [2.0, 1.6, 1.4], "range_without_RPBE": [0.8, 0.6, 0.6]}}, "backward": {"rev-vdW-DF2_zero_point_change_to_the_top_eV": 0.03, "rev-vdW-DF2_prefactor_over_the_top_at_300_°C_per_s": "2.7e+13", "log10_rate_constant_per_s": {"rev-vdW-DF2": [3.2, 5.0, 6.3], "r²SCAN+rVV10": [2.4, 4.3, 5.7], "optB88-vdW": [3.0, 4.9, 6.2], "RPBE": [4.5, 6.1, 7.2], "range": [2.1, 1.8, 1.5], "range_without_RPBE": [0.8, 0.7, 0.6]}}, "from_the_gas": {"about": "Of an ideal gas that is trapped at every collision, and then either leaves or takes this step, on 15 sites a nm².", "collisions_per_site_and_s_at_10_Pa": [4700.0, 4300.0, 4000.0], "log10_chance_per_collision": {"rev-vdW-DF2": [0.0, 0.0, 0.0], "r²SCAN+rVV10": [0.0, 0.0, 0.0], "optB88-vdW": [0.0, 0.0, 0.0], "RPBE": [-11.9, -10.9, -10.1], "range": [11.9, 10.9, 10.1], "range_without_RPBE": [0.0, 0.0, 0.0]}}}, "in_rev-vdW-DF2": {"apart": {"Al(C2H5)2(hfac)*": "O to 1 Al (×2); C to 1 Al", "Al(C2H5)2*": "Al to 4 Al and 1 Cu; C to 1 Al", "hfac*": "O to 2 Al (×2); C to 1 Al (×2); C to 2 Al"}, "along_the_path": {"before": {"eV_against_the_top_on_the_structures_mesh": -0.74, "parting_Al1–O16_Å": 1.89, "bonded": "Al to 2 Al; O to 1 Al (×2); C to 1 Al"}, "top": {"eV_against_the_top_on_the_structures_mesh": 0.0, "parting_Al1–O16_Å": 2.73, "bonded": "Al to 4 Al and 1 Cu; O to 1 Al (×2); C to 1 Al"}, "after": {"eV_against_the_top_on_the_structures_mesh": -0.04, "parting_Al1–O16_Å": 3.19, "bonded": "Al to 4 Al and 1 Cu; O to 1 Al (×2); C to 1 Al"}}, "at_the_top": {"bonds_to_the_slab_Å": {"Al1–Cu(s)": [2.65], "Al1–Al(s)": [2.93, 2.98, 2.99, 3.15], "O16–Al(s)": [1.79], "C17–Al(s)": [2.17], "O21–Al(s)": [1.78]}, "own_bonds_Å": {"Al1–C2": 2.0, "C2–C5": 1.52, "Al1–C9": 2.02, "C9–C12": 1.54, "O16–C17": 1.43, "C17–C18": 1.48, "C18–C20": 1.37, "C20–O21": 1.33, "C20–C22": 1.53, "C22–F23": 1.36, "C22–F24": 1.36, "C22–F25": 1.36, "C17–C26": 1.52, "C26–F27": 1.37, "C26–F28": 1.36, "C26–F29": 1.37}, "bader_charge_e": -2.03, "bader_charges_e": {"Al1": 1.82, "C2": -0.65, "C5": 0.03, "C9": -0.66, "C12": 0.03, "O16": -1.31, "C17": 0.04, "C18": -0.06, "C20": 0.61, "O21": -1.35, "C22": 1.71, "F23": -0.62, "F24": -0.64, "F25": -0.65, "C26": 1.67, "F27": -0.64, "F28": -0.62, "F29": -0.66}, "work_function_eV": {"clean": 4.06, "with_it": 4.58}, "d_band_centre_of_the_bonded_atoms_when_clean_eV": -3.83, "largest_move_of_a_slab_atom_Å": 0.5, "wavenumbers_cm-1": "39i 26 35 41 46 55 59 67 74 76 96 97 99 116 128 138 154 156 195 219 231 234 239 254 290 301 308 338 360 389 465 479 486 499 515 534 552 557 586 598 607 641 685 723 770 835 847 899 905 925 937 940 962 1014 1022 1042 1052 1065 1099 1140 1150 1152 1163 1220 1222 1231 1349 1357 1359 1363 1378 1421 1442 1445 1454 1567 2817 2883 2901 2926 2930 2938 2958 2962 2993 3038 3086", "structure_Å": "Al1 0.00 0.00 1.83; C2 -0.18 -1.45 3.20; H3 0.76 -1.29 3.76; H4 -0.98 -1.01 3.82; C5 -0.43 -2.94 3.03; H6 -1.35 -3.15 2.46; H7 -0.54 -3.44 4.01; H8 0.41 -3.44 2.51; C9 0.03 1.78 2.79; H10 -0.97 2.24 2.72; H11 0.73 2.50 2.30; C12 0.44 1.64 4.27; H13 -0.31 1.07 4.83; H14 1.40 1.13 4.38; H15 0.53 2.63 4.75; O16 2.73 0.04 1.84; C17 4.11 0.17 2.16; C18 4.75 -1.05 2.71; H19 5.66 -0.87 3.30; C20 4.34 -2.35 2.67; O21 3.27 -2.87 2.06; C22 5.03 -3.36 3.58; F23 4.35 -3.51 4.74; F24 6.30 -3.00 3.90; F25 5.10 -4.60 3.01; C26 4.28 1.30 3.17; F27 5.60 1.61 3.35; F28 3.79 1.02 4.41; F29 3.66 2.45 2.78; Cu(s) 0.10 0.19 -0.81; Al(s) 2.42 0.22 0.08; Al(s) 0.39 -2.23 -0.11; Al(s) -0.03 2.55 -0.02; Al(s) -2.32 0.08 0.04; Al(s) 5.28 0.62 0.38; Al(s) 2.89 -2.94 0.32"}}, "notes": ["Whatever has over nine atoms other than H is in a wider cell than the rest. Each energy is taken against its own cell's clean slab.", "No barrier was sought between the gas and its adsorbed state."], "notes_on_the_results": {"doubts": ["hfac* moves an atom of the slab by 0.89 Å, so it doesn't simply lie on the face as that was cut."]}, "run_times": ["a search for a fragment's poses with the learned potential PET-MAD (139 atoms): 2,852 s on 16 vCPUs (AMD EPYC).", "a search for a step's saddles with the learned potential PET-MAD (139 atoms): 3,084 s on 16 vCPUs (AMD EPYC).", "rev-vdW-DF2 search for a saddle and its ends in our DFT code, with the learned potential PET-MAD choosing the steps, 2 runs (139 atoms): 922 to 1,223 s each on 16 vCPUs (AMD EPYC).", "rev-vdW-DF2 relaxation of a slab in our DFT code (110 atoms): 31 s on 16 vCPUs (AMD EPYC).", "rev-vdW-DF2 single point on a slab in our DFT code, with a search for lower electronic states, 3 runs (110 to 139 atoms): 26 to 517 s each on 16 vCPUs (AMD EPYC, Intel Xeon).", "r²SCAN+rVV10 single point on a slab in our DFT code, with a search for lower electronic states, 2 runs (110 to 139 atoms): 165 to 417 s each on 16 vCPUs (AMD EPYC).", "optB88-vdW single point on a slab in our DFT code, with a search for lower electronic states, 2 runs (110 to 139 atoms): 61 to 143 s each on 16 vCPUs (AMD EPYC).", "RPBE single point on a slab in our DFT code, with a search for lower electronic states, 2 runs (110 to 139 atoms): 47 to 155 s each on 16 vCPUs (AMD EPYC).", "searches for saddles and their ends with a learned potential, and not DFT (139 atoms): 26 s on one shared H100.", "rev-vdW-DF2 force constants of an adsorbate by finite differences in our DFT code, 5 runs (139 atoms): 1,202 to 1,693 s each on 16 vCPUs (AMD EPYC, Intel Xeon)."]}